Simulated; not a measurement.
{"formula": "LaNbO4", "space_group": "C2/c", "property": "core-level binding energy in X-ray photoemission", "of": {"line": "Nb 3d5/2"}, "method": {"name": "HSE06 without the valence electrons' spin–orbit coupling, with a core electron taken out of one atom in a supercell of 72 atoms, and the valence electrons relaxed (ΔSCF)", "program": "dft", "known_error": "In our tests without moments, this calculation in HSE06 put 15 measured lines of elements past Ti too low by 0.4 to 2.8 eV, so only differences between one element's crystals should be set against measurements."}, "notes": ["The hole leaves the supercell charged. The DFT code adds 0.47 eV for its periodic images, with the electrons' permittivity of 4.2 to 4.6 that it gives in r²SCAN.", "Counted from the valence band's top, an energy tells as much of that top as of the atom's charge, and a spectrum that is counted from the Fermi level would lie higher.", "The energies are the calculation's own, with no measured line to set their scale. In the supercell, the DFT code's search for a lower state of the electrons was off. Satellites, vibrations and surfaces are left out.", "The remaining notes are on the crystal's structure and ground state.", "In a wide-gap oxide of Ti, V, Nb, Ta, Mo or W, the gap in r²SCAN is typically 0 to 15% below the measured edge of absorption, by our tests."], "structure": {"cell": {"a": 7.4, "b": 11.562, "c": 5.24, "beta": 131.51}, "sites": [["La", "4e", 0, 0.1287, 0.25], ["Nb", "4e", 0, 0.6069, 0.25], ["O", "8f", 0.1496, 0.2949, 0.6601], ["O", "8f", 0.2385, 0.4665, 0.1791]], "relaxed_in": "r²SCAN", "starting_structure": "a measured one from the Crystallography Open Database"}, "values": {"binding_energy_from_the_valence_band_top_eV": 202.62, "counted_from": "the valence band's top"}, "ground_state": {"method": "r²SCAN", "program": "dft", "energy_above_hull_meV_per_atom": 0, "magnetic_order": "none"}, "notes_on_the_results": {"notes": ["The same calculation in plain r²SCAN gives 204.42 eV. Part of that difference is the core's own, and alike in all of the element's crystals."]}, "run_times": {"this_property": ["HSE06 single point (12 atoms, 36 k-points): 27 s on 16 vCPUs (AMD EPYC).", "r²SCAN DFPT permittivity and Born charges with their ground state (12 atoms, 60 k-points, 96-point k-mesh for the field's response in a reduced basis): 73 s on 16 vCPUs (AMD EPYC).", "pydefect, image-charge correction: 2 s on 4 vCPUs (AMD EPYC).", "HSE06 ΔSCF core-level binding energy from a ground state and a spin-polarised core-hole run (72 atoms, 6 k-points): 15 min on 32 vCPUs (AMD EPYC).", "r²SCAN single point (12 atoms, 36 k-points): 3 s on 4 vCPUs (AMD EPYC).", "r²SCAN ΔSCF core-level binding energy from a ground state and a spin-polarised core-hole run (72 atoms, 6 k-points): 60 s on 16 vCPUs (AMD EPYC).", "Together these used 8.7 vCPU-hours."]}}